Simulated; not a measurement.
{"material": "RuAl(110) on Mo-ended MoC(0001) (tungsten carbide structure)", "family": "metal films on conducting carbides and nitrides", "design": {"metal": "RuAl(110)", "substrate": "MoC(0001):Mo"}, "interface": "RuAl(110) on Mo-ended MoC(0001) (tungsten carbide structure)", "metal_structure": "caesium chloride", "model": "A clean film on a clean face, at 0 K. It is strained to a common cell with at least six of its atoms to a layer, and never to a smaller one or a multiple of that, even where the two lattices match, so it usually meets the face at many different sites. The work of adhesion is the work to part them, or twice the metal's surface energy if that is less. The contact angle follows from it by the Young–Dupré equation.", "method": "r²SCAN+rVV10 with PAW at 450 eV, in the DFT code. The learned potential PET-MAD searched for the face's reconstruction and the film's placing, and DFT relaxed the lowest that it found, with the ceramic's lower half held and the film's outer layers rigid. There is no dipole correction. Each material's crystal and surface energy, and an insulator's band edges, were calculated once beforehand, and aren't among this design's timed runs.", "check_against_measurements": {"summary": "The work of adhesion was compared with published wetting, mostly read at second hand (Samsonov 1980, Xiao 1996, Nicholas 1998, Frage 2002, and others). Nearly all is of liquid drops, whose works were divided by 0.78, the median ratio of the liquids' measured tensions to the calculated surface energies. Only six pairs on these crystals were scored, too few for a verdict. Changes between Ag, Cu, Co and Ni on TiN were 0.89 J/m² off, against 1.68 for predicting none. The one change of substrate was 2.7 J/m² off, against a single doubtful angle for Co on ZrN, so the least change is supported only for a change of metal. On TiN and TiC, Ag, Cu, Co and Sn came out 0.5 to 1.2 J/m² too high. Pairs that reacted in the laboratory or were disputed were left out, though some are allowed here, such as Co on TiC. The angle was not scored, and the height is unchecked. Those six are all on the rock salt structure. Two that were found later, Cu on Mo₂C and Ag on Ti₂SnC, were missed by 0.1 and 0.2 J/m². The second was calculated to wet fully, so its value is just twice silver's surface energy. The other structures are unchecked, as are films of Sb, Bi and compounds.", "properties": {"work of adhesion": {"bar": "missed, with an error in a change of 1.30 J/m² where at most 0.45 was allowed, on 4 independent changes where 8 were needed", "least_change_taken_as_resolved": "1.5 J/m²"}}}, "warnings": ["This face's ending names its highest atoms, or an ionic crystal's highest cation, which needn't make up its whole outer plane.", "The film is perfectly ordered, and none of its elements is let gather at a face. Its contact angle is only formal."], "work_of_adhesion_J_per_m2": 4.79, "work_to_part_J_per_m2": 4.79, "work_to_part_before_sides_relax_J_per_m2": 5.14, "work_to_part_by_PET_MAD_J_per_m2": 4.56, "given_back_as_sides_relax_J_per_m2": {"film": 0.25, "ceramic": 0.1}, "contact_angle_degrees": 40, "metal_surface_energy_J_per_m2": 2.7, "ceramic_surface_energy_mean_of_both_faces_J_per_m2": 5.04, "first_layer_above_highest_ceramic_atom_angstrom": 2.31, "first_layer_to_nearest_ceramic_atom": {"Al–Mo": {"least_angstrom": 2.6, "mean_angstrom": 2.73, "film_atoms": 6, "film_atoms_near_the_least": 6, "near_means_within_angstrom": 0.35}, "Al–C": {"least_angstrom": 3.8, "mean_angstrom": 3.98, "film_atoms": 6, "film_atoms_near_the_least": 5, "near_means_within_angstrom": 0.35}, "Ru–Mo": {"least_angstrom": 2.43, "mean_angstrom": 2.56, "film_atoms": 6, "film_atoms_near_the_least": 6, "near_means_within_angstrom": 0.35}, "Ru–C": {"least_angstrom": 3.59, "mean_angstrom": 3.69, "film_atoms": 6, "film_atoms_near_the_least": 6, "near_means_within_angstrom": 0.35}}, "in_the_top_angstrom_of_a_cell_of_the_bare_face": "1 Mo", "area_angstrom2": 73.1, "film_principal_strains": [-0.0038, -0.0239], "angle_as_laid_between_film_shortest_in_plane_bond_and_face_shortest_repeat_degrees": 19.1, "k_mesh": [5, 2, 1], "crystals": ["MoC is indexed in P-6m2, with a = 2.906 Å, c = 2.815 Å, as DFT relaxed it. It started from the Materials Project's entry mp-2305, which PET-MAD relaxed first.", "RuAl is indexed in Pm-3m, with a = 2.977 Å, as DFT relaxed it. It started from the Crystallography Open Database's entry 1527371, which PET-MAD relaxed first."], "structure_relaxed_by_PET_MAD": {"cell_angstrom": [[4.359, 2.517, 0.0], [-7.265, 12.583, 0.0], [0.0, 0.0, 26.454]], "elements": ["Mo", "Mo", "Mo", "Mo", "Mo", "Mo", "Mo", "Mo", "Mo", "Mo", "C", "C", "C", "C", "C", "C", "C", "C", "C", "C", "Mo", "Mo", "Mo", "Mo", "Mo", "Mo", "Mo", "Mo", "Mo", "Mo", "C", "C", "C", "C", "C", "C", "C", "C", "C", "C", "Mo", "Mo", "Mo", "Mo", "Mo", "Mo", "Mo", "Mo", "Mo", "Mo", "C", "C", "C", "C", "C", "C", "C", "C", "C", "C", "Al", "Al", "Al", "Al", "Al", "Al", "Ru", "Ru", "Ru", "Ru", "Ru", "Ru", "Al", "Al", "Al", "Al", "Al", "Al", "Ru", "Ru", "Ru", "Ru", "Ru", "Ru", "Al", "Al", "Al", "Al", "Al", "Al", "Ru", "Ru", "Ru", "Ru", "Ru", "Ru", "Al", "Al", "Al", "Al", "Al", "Al", "Ru", "Ru", "Ru", "Ru", "Ru", "Ru"], "positions_angstrom": [[-5.886, 10.022, 12.202], [-4.391, 12.642, 12.205], [-4.411, 7.538, 12.212], [-3.038, 10.049, 12.212], [-2.888, 5.039, 12.203], [-1.425, 7.518, 12.229], [-1.419, 2.542, 12.281], [0.052, 4.988, 12.202], [-7.146, 12.539, 12.207], [1.6, 2.55, 12.182], [-1.511, 10.866, 10.846], [-4.42, 10.924, 10.843], [-0.021, 8.392, 10.852], [-2.918, 8.36, 10.882], [1.465, 5.882, 10.866], [-1.452, 5.868, 10.848], [2.974, 3.378, 10.848], [0.043, 3.352, 10.853], [-2.896, 13.409, 10.816], [1.475, 0.874, 10.804], [-5.823, 10.059, 9.41], [-4.359, 12.583, 9.403], [-4.374, 7.54, 9.417], [-2.923, 10.057, 9.413], [-2.909, 5.036, 9.416], [-1.463, 7.548, 9.424], [-1.438, 2.526, 9.438], [0.006, 5.038, 9.42], [0.011, 0.007, 9.406], [1.467, 2.532, 9.408], [-1.453, 10.905, 8.069], [-4.359, 10.905, 8.069], [-0.0, 8.389, 8.069], [-2.906, 8.389, 8.069], [1.453, 5.872, 8.069], [-1.453, 5.872, 8.069], [2.906, 3.356, 8.069], [-0.0, 3.356, 8.069], [-2.906, 13.422, 8.069], [1.453, 0.839, 8.069], [-5.812, 10.068, 6.581], [-4.359, 12.584, 6.581], [-4.359, 7.551, 6.581], [-2.906, 10.068, 6.581], [-2.906, 5.034, 6.581], [-1.453, 7.551, 6.581], [-1.453, 2.518, 6.581], [0.0, 5.034, 6.581], [0.0, 0.001, 6.581], [1.453, 2.518, 6.581], [-1.452, 10.907, 5.5], [-4.358, 10.907, 5.5], [0.001, 8.39, 5.5], [-2.905, 8.39, 5.5], [1.454, 5.873, 5.5], [-1.452, 5.873, 5.5], [2.907, 3.357, 5.5], [0.001, 3.357, 5.5], [-2.905, 13.423, 5.5], [1.454, 0.84, 5.5], [3.216, 5.093, 14.848], [5.826, 3.764, 14.613], [4.99, 8.865, 14.595], [-0.186, 11.489, 14.623], [2.329, 10.163, 14.763], [1.388, 15.206, 14.62], [5.349, 6.333, 14.449], [3.55, 2.627, 14.489], [2.819, 7.63, 14.436], [2.084, 12.685, 14.52], [0.218, 8.834, 14.441], [-0.773, 13.918, 14.434], [4.118, 6.984, 16.722], [6.746, 5.729, 16.749], [1.481, 8.261, 16.713], [0.538, 13.313, 16.688], [3.222, 12.027, 16.748], [-2.169, 14.534, 16.671], [4.6, 4.446, 16.739], [0.012, 15.804, 16.693], [1.916, 5.753, 16.748], [1.01, 10.796, 16.722], [3.668, 9.499, 16.734], [-1.643, 12.049, 16.71], [3.289, 5.109, 18.849], [5.953, 3.851, 18.849], [4.984, 8.884, 18.849], [-0.343, 11.401, 18.849], [2.32, 10.142, 18.849], [1.352, 15.176, 18.849], [5.469, 6.367, 18.849], [3.774, 2.592, 18.849], [2.805, 7.626, 18.849], [1.836, 12.659, 18.849], [0.141, 8.884, 18.849], [-0.828, 13.917, 18.849], [4.137, 6.996, 20.954], [6.8, 5.738, 20.954], [1.473, 8.255, 20.954], [0.504, 13.288, 20.954], [3.168, 12.03, 20.954], [-2.16, 14.546, 20.954], [4.621, 4.48, 20.954], [0.02, 15.805, 20.954], [1.957, 5.738, 20.954], [0.989, 10.771, 20.954], [3.652, 9.513, 20.954], [-1.675, 12.03, 20.954]]}, "structure_relaxed_by_DFT": {"cell_angstrom": [[4.359, 2.517, 0.0], [-7.265, 12.583, 0.0], [0.0, 0.0, 26.454]], "elements": ["Mo", "Mo", "Mo", "Mo", "Mo", "Mo", "Mo", "Mo", "Mo", "Mo", "C", "C", "C", "C", "C", "C", "C", "C", "C", "C", "Mo", "Mo", "Mo", "Mo", "Mo", "Mo", "Mo", "Mo", "Mo", "Mo", "C", "C", "C", "C", "C", "C", "C", "C", "C", "C", "Mo", "Mo", "Mo", "Mo", "Mo", "Mo", "Mo", "Mo", "Mo", "Mo", "C", "C", "C", "C", "C", "C", "C", "C", "C", "C", "Al", "Al", "Al", "Al", "Al", "Al", "Ru", "Ru", "Ru", "Ru", "Ru", "Ru", "Al", "Al", "Al", "Al", "Al", "Al", "Ru", "Ru", "Ru", "Ru", "Ru", "Ru", "Al", "Al", "Al", "Al", "Al", "Al", "Ru", "Ru", "Ru", "Ru", "Ru", "Ru", "Al", "Al", "Al", "Al", "Al", "Al", "Ru", "Ru", "Ru", "Ru", "Ru", "Ru"], "positions_angstrom": [[-5.868, 10.022, 12.231], [-4.368, 12.661, 12.228], [-4.456, 7.533, 12.242], [-3.048, 10.058, 12.251], [-2.903, 5.041, 12.241], [-1.457, 7.525, 12.264], [-1.443, 2.555, 12.276], [0.058, 4.999, 12.239], [-7.144, 12.547, 12.246], [1.588, 2.531, 12.221], [-1.527, 10.866, 10.872], [-4.412, 10.933, 10.879], [-0.019, 8.385, 10.89], [-2.935, 8.364, 10.923], [1.467, 5.886, 10.888], [-1.448, 5.864, 10.892], [2.984, 3.374, 10.904], [0.045, 3.351, 10.895], [-2.891, 13.425, 10.854], [1.478, 0.875, 10.836], [-5.822, 10.06, 9.426], [-4.358, 12.587, 9.422], [-4.375, 7.542, 9.435], [-2.928, 10.057, 9.43], [-2.907, 5.036, 9.434], [-1.464, 7.546, 9.444], [-1.436, 2.523, 9.442], [0.008, 5.035, 9.434], [0.012, 0.008, 9.425], [1.467, 2.527, 9.425], [-1.453, 10.905, 8.069], [-4.359, 10.905, 8.069], [0.0, 8.389, 8.069], [-2.906, 8.389, 8.069], [1.453, 5.872, 8.069], [-1.453, 5.872, 8.069], [2.906, 3.356, 8.069], [0.0, 3.356, 8.069], [-2.906, 13.422, 8.069], [1.453, 0.839, 8.069], [-5.812, 10.068, 6.581], [-4.359, 12.584, 6.581], [-4.359, 7.551, 6.581], [-2.906, 10.068, 6.581], [-2.906, 5.034, 6.581], [-1.453, 7.551, 6.581], [-1.453, 2.518, 6.581], [0.0, 5.034, 6.581], [0.0, 0.001, 6.581], [1.453, 2.518, 6.581], [-1.452, 10.907, 5.5], [-4.358, 10.907, 5.5], [0.001, 8.39, 5.5], [-2.905, 8.39, 5.5], [1.454, 5.873, 5.5], [-1.452, 5.873, 5.5], [2.907, 3.357, 5.5], [0.001, 3.357, 5.5], [-2.905, 13.423, 5.5], [1.454, 0.84, 5.5], [3.251, 5.069, 14.854], [5.818, 3.697, 14.619], [5.03, 8.846, 14.629], [-0.115, 11.471, 14.633], [2.389, 10.141, 14.833], [1.442, 15.201, 14.655], [5.38, 6.316, 14.45], [3.54, 2.579, 14.528], [2.846, 7.633, 14.457], [2.143, 12.675, 14.528], [0.258, 8.822, 14.444], [-0.687, 13.872, 14.43], [4.152, 6.95, 16.745], [6.778, 5.729, 16.785], [1.525, 8.256, 16.746], [0.566, 13.295, 16.721], [3.25, 11.997, 16.783], [-2.132, 14.506, 16.708], [4.639, 4.421, 16.736], [0.04, 15.788, 16.692], [1.948, 5.74, 16.755], [1.036, 10.779, 16.737], [3.718, 9.479, 16.757], [-1.61, 12.02, 16.71], [3.322, 5.092, 18.856], [5.986, 3.834, 18.856], [5.017, 8.867, 18.856], [-0.31, 11.384, 18.856], [2.354, 10.125, 18.856], [1.385, 15.159, 18.856], [5.502, 6.35, 18.856], [3.807, 2.575, 18.856], [2.838, 7.609, 18.856], [1.869, 12.642, 18.856], [0.174, 8.867, 18.856], [-0.794, 13.9, 18.856], [4.17, 6.98, 20.961], [6.834, 5.721, 20.961], [1.506, 8.238, 20.961], [0.537, 13.271, 20.961], [3.201, 12.013, 20.961], [-2.126, 14.529, 20.961], [4.654, 4.463, 20.961], [0.053, 15.788, 20.961], [1.99, 5.721, 20.961], [1.022, 10.754, 20.961], [3.686, 9.496, 20.961], [-1.642, 12.013, 20.961]]}, "run_times": ["search of a film's placings with PET-MAD (108 atoms): 42 s on 16 vCPUs (Intel Xeon).", "r²SCAN+rVV10 relaxation of a slab, 5 runs (48 to 108 atoms): 44 to 173 s each on 16 vCPUs (AMD EPYC)."]}